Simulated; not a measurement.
{"material": "amorphous Sc₀.₈Si₀.₂O₀.₉₇N₀.₄₂ on GaN", "family": "amorphous insulators on GaN and silicon carbide", "design": {"channel": "GaN", "host": "Sc", "guest": "Si", "share": 0.2, "nitrogen": 0.3}, "what": "one periodic stack of amorphous Sc₀.₈Si₀.₂O₀.₉₇N₀.₄₂ and GaN(0001), with two interfaces", "formula": "Ga120Sc40H18N144O53Si10", "method": "Quenched from the melt with the learned potential PET-MAD, and partly relaxed in r²SCAN with the channel's inner planes held. The barriers use this stack's line-up, HSE06 edges for the channel, and dielectric-dependent PBE0 edges for the vibrating glass. The channel is two mirrored halves, whose backs are capped with hydrogen and face each other across a gap.", "check_against_measurements": {"summary": "Barriers for holes were compared with 18 photoemission values from three groups, mostly of simple oxides on GaN. A change of insulator within one group's values was 0.63 eV off, against 1.03 eV for predicting no change, but among the metal oxides alone it was hardly better than predicting no change. Barriers for electrons failed the same check (1.6 eV off, no better than no change), and oxynitrides, the interface's own dipole and the other properties are unchecked.", "properties": {"barrier for holes": {"bar": "missed, with an error in a change of 0.63 eV, where 0.5 was allowed and predicting no change gives 1.03", "least_change_taken_as_resolved": "0.65 eV"}}, "failed": {"barrier for electrons": "an error in a change of 1.63 eV, against a bar of 0.50 and 1.60 for predicting no change"}}, "known_limit": "Against 12 measured cases on GaN and SiC, ten of this method's conduction edges were within about 0.8 eV, as often high as low. MgO's was about 3 eV too low, and that of an oxide of Al and Ti 1.5 eV too high. So a change in the barrier for electrons between insulators was no better than predicting none.", "caveats": ["By our own rule, a cell is partly crystallised if its cations' strongest Bragg peak is over half a perfect crystal's. Glassy ones have 0.15 to 0.4 of it, and some lie between.", "The hybrid's gaps of these glasses can miss those of real films by about 2 eV either way. Silica's is 9.9 eV against a measured 8.9 (Afanas'ev and Stesmans, 2000), and MgO's barriers on GaN are 2.3 eV for holes and 0.1 for electrons, against a measured 1.2 and 2.8 (Supardan and colleagues, 2019)."], "quench_ps": 13.8, "partly_crystallised": false, "strongest_bragg_peak_of_the_cations": 0.268, "barriers_ev": {"electrons": 1.657, "holes": -0.089}, "r2scan_gap_at_one_k_point_ev": 1.836, "largest_force_left_ev_angstrom": 0.089, "structure_from_learned_potential": {"lattice_angstrom": [[9.567, 5.524, 0.0], [-9.567, 5.524, 0.0], [0.0, 0.0, 46.398]], "sites_fractional": [["Ga", 0.0055, 0.5014, 0.6035], ["Ga", 0.1591, 0.8296, 0.6063], ["Ga", 0.006, 0.0064, 0.5995], ["Ga", 0.1721, 0.3347, 0.608], ["Ga", 0.3407, 0.6681, 0.605], ["Ga", 0.3335, 0.1651, 0.6085], ["Ga", 0.5011, 0.4957, 0.6038], ["Ga", 0.6717, 0.8373, 0.6036], ["Ga", 0.4948, 0.9932, 0.6077], ["Ga", 0.664, 0.3286, 0.602], ["Ga", 0.8324, 0.6694, 0.5998], ["Ga", 0.8348, 0.169, 0.6041], ["N", 0.1716, 0.6696, 0.5921], ["N", 0.3292, 0.9966, 0.5933], ["N", 0.1747, 0.1718, 0.5908], ["N", 0.3358, 0.4993, 0.5912], ["N", 0.5031, 0.8355, 0.5907], ["N", 0.4978, 0.3287, 0.5905], ["N", 0.6619, 0.6652, 0.5899], ["N", 0.8373, 0.0044, 0.5897], ["N", 0.6624, 0.1601, 0.5914], ["N", 0.8342, 0.4993, 0.591], ["N", 0.002, 0.8356, 0.5886], ["N", 0.0051, 0.3347, 0.5914], ["Ga", 0.1682, 0.668, 0.5491], ["Ga", 0.333, 0.0001, 0.5501], ["Ga", 0.1698, 0.1693, 0.5488], ["Ga", 0.3331, 0.4996, 0.5491], ["Ga", 0.5, 0.834, 0.5489], ["Ga", 0.4984, 0.3321, 0.5485], ["Ga", 0.6646, 0.6663, 0.5479], ["Ga", 0.8333, 0.0005, 0.5478], ["Ga", 0.6653, 0.1642, 0.5488], ["Ga", 0.8336, 0.4993, 0.5481], ["Ga", 0.0017, 0.8341, 0.5472], ["Ga", 0.0017, 0.3332, 0.549], ["N", 0.0, 0.5, 0.5349], ["N", 0.1667, 0.8333, 0.5349], ["N", 0.0, 0.0, 0.5349], ["N", 0.1667, 0.3333, 0.5349], ["N", 0.3333, 0.6667, 0.5349], ["N", 0.3333, 0.1667, 0.5349], ["N", 0.5, 0.5, 0.5349], ["N", 0.6667, 0.8333, 0.5349], ["N", 0.5, 0.0, 0.5349], ["N", 0.6667, 0.3333, 0.5349], ["N", 0.8333, 0.6667, 0.5349], ["N", 0.8333, 0.1667, 0.5349], ["Ga", 0.0, 0.5, 0.4928], ["Ga", 0.1667, 0.8333, 0.4928], ["Ga", 0.0, 0.0, 0.4928], ["Ga", 0.1667, 0.3333, 0.4928], ["Ga", 0.3333, 0.6667, 0.4928], ["Ga", 0.3333, 0.1667, 0.4928], ["Ga", 0.5, 0.5, 0.4928], ["Ga", 0.6667, 0.8333, 0.4928], ["Ga", 0.5, 0.0, 0.4928], ["Ga", 0.6667, 0.3333, 0.4928], ["Ga", 0.8333, 0.6667, 0.4928], ["Ga", 0.8333, 0.1667, 0.4928], ["N", 0.1667, 0.6667, 0.479], ["N", 0.3333, 1.0, 0.479], ["N", 0.1667, 0.1667, 0.479], ["N", 0.3333, 0.5, 0.479], ["N", 0.5, 0.8333, 0.479], ["N", 0.5, 0.3333, 0.479], ["N", 0.6667, 0.6667, 0.479], ["N", 0.8333, 1.0, 0.479], ["N", 0.6667, 0.1667, 0.479], ["N", 0.8333, 0.5, 0.479], ["N", 0.0, 0.8333, 0.479], ["N", 1.0, 0.3333, 0.479], ["Ga", 0.1667, 0.6667, 0.4368], ["Ga", 0.3333, 1.0, 0.4368], ["Ga", 0.1667, 0.1667, 0.4368], ["Ga", 0.3333, 0.5, 0.4368], ["Ga", 0.5, 0.8333, 0.4368], ["Ga", 0.5, 0.3333, 0.4368], ["Ga", 0.6667, 0.6667, 0.4368], ["Ga", 0.8333, 1.0, 0.4368], ["Ga", 0.6667, 0.1667, 0.4368], ["Ga", 0.8333, 0.5, 0.4368], ["Ga", 0.0, 0.8333, 0.4368], ["Ga", 1.0, 0.3333, 0.4368], ["N", 0.0, 0.5, 0.423], ["N", 0.1667, 0.8333, 0.423], ["N", 0.0, 0.0, 0.423], ["N", 0.1667, 0.3333, 0.423], ["N", 0.3333, 0.6667, 0.423], ["N", 0.3333, 0.1667, 0.423], ["N", 0.5, 0.5, 0.423], ["N", 0.6667, 0.8333, 0.423], ["N", 0.5, 0.0, 0.423], ["N", 0.6667, 0.3333, 0.423], ["N", 0.8333, 0.6667, 0.423], ["N", 0.8333, 0.1667, 0.423], ["Ga", 0.0, 0.5, 0.3808], ["Ga", 0.1667, 0.8333, 0.3808], ["Ga", 0.0, 0.0, 0.3808], ["Ga", 0.1667, 0.3333, 0.3808], ["Ga", 0.3333, 0.6667, 0.3808], ["Ga", 0.3333, 0.1667, 0.3808], ["Ga", 0.5, 0.5, 0.3808], ["Ga", 0.6667, 0.8333, 0.3808], ["Ga", 0.5, 0.0, 0.3808], ["Ga", 0.6667, 0.3333, 0.3808], ["Ga", 0.8333, 0.6667, 0.3808], ["Ga", 0.8333, 0.1667, 0.3808], ["N", 0.1667, 0.6667, 0.367], ["N", 0.3333, 1.0, 0.367], ["N", 0.1667, 0.1667, 0.367], ["N", 0.3333, 0.5, 0.367], ["N", 0.5, 0.8333, 0.367], ["N", 0.5, 0.3333, 0.367], ["N", 0.6667, 0.6667, 0.367], ["N", 0.8333, 1.0, 0.367], ["N", 0.6667, 0.1667, 0.367], ["N", 0.8333, 0.5, 0.367], ["N", 0.0, 0.8333, 0.367], ["N", 1.0, 0.3333, 0.367], ["H", 0.3333, 1.0, 0.345], ["H", 0.1667, 0.1667, 0.345], ["H", 0.3333, 0.5, 0.345], ["H", 0.5, 0.8333, 0.345], ["H", 0.6667, 0.6667, 0.345], ["H", 0.6667, 0.1667, 0.345], ["H", 0.8333, 0.5, 0.345], ["H", 0.0, 0.8333, 0.345], ["H", 1.0, 0.3333, 0.345], ["Ga", 0.9987, 0.4983, 0.0031], ["Ga", 0.1607, 0.8286, 0.9967], ["Ga", 0.9959, 0.9997, 0.9992], ["Ga", 0.1635, 0.3324, 0.0053], ["Ga", 0.3306, 0.6675, 0.0013], ["Ga", 0.3285, 0.166, 0.0006], ["Ga", 0.4981, 0.5016, 0.0005], ["Ga", 0.6615, 0.8332, 0.0015], ["Ga", 0.4946, 0.0019, 0.9978], ["Ga", 0.6615, 0.3344, 0.9992], ["Ga", 0.8321, 0.6663, 0.996], ["Ga", 0.8268, 0.1702, 0.0002], ["N", 0.1635, 0.6666, 0.0143], ["N", 0.3267, 0.9953, 0.0128], ["N", 0.1621, 0.1637, 0.0155], ["N", 0.3329, 0.5028, 0.0146], ["N", 0.4957, 0.8363, 0.0136], ["N", 0.4981, 0.3346, 0.0141], ["N", 0.6679, 0.6682, 0.0132], ["N", 0.8282, 0.0025, 0.0136], ["N", 0.6585, 0.1673, 0.0131], ["N", 0.8303, 0.4995, 0.0124], ["N", 0.9963, 0.8305, 0.0124], ["N", 0.9939, 0.3318, 0.0161], ["Ga", 0.1667, 0.6679, 0.0563], ["Ga", 0.3322, 0.9985, 0.0551], ["Ga", 0.166, 0.1649, 0.0568], ["Ga", 0.3344, 0.5012, 0.0567], ["Ga", 0.4998, 0.8346, 0.0559], ["Ga", 0.4998, 0.3333, 0.056], ["Ga", 0.668, 0.6671, 0.0555], ["Ga", 0.8336, 0.0007, 0.0558], ["Ga", 0.6651, 0.1665, 0.0556], ["Ga", 0.8322, 0.5004, 0.0555], ["Ga", 0.9998, 0.8326, 0.0548], ["Ga", 0.9985, 0.3327, 0.0574], ["N", 0.0, 0.5, 0.0698], ["N", 0.1667, 0.8333, 0.0698], ["N", 0.0, 0.0, 0.0698], ["N", 0.1667, 0.3333, 0.0698], ["N", 0.3333, 0.6667, 0.0698], ["N", 0.3333, 0.1667, 0.0698], ["N", 0.5, 0.5, 0.0698], ["N", 0.6667, 0.8333, 0.0698], ["N", 0.5, 0.0, 0.0698], ["N", 0.6667, 0.3333, 0.0698], ["N", 0.8333, 0.6667, 0.0698], ["N", 0.8333, 0.1667, 0.0698], ["Ga", 0.0, 0.5, 0.112], ["Ga", 0.1667, 0.8333, 0.112], ["Ga", 0.0, 0.0, 0.112], ["Ga", 0.1667, 0.3333, 0.112], ["Ga", 0.3333, 0.6667, 0.112], ["Ga", 0.3333, 0.1667, 0.112], ["Ga", 0.5, 0.5, 0.112], ["Ga", 0.6667, 0.8333, 0.112], ["Ga", 0.5, 0.0, 0.112], ["Ga", 0.6667, 0.3333, 0.112], ["Ga", 0.8333, 0.6667, 0.112], ["Ga", 0.8333, 0.1667, 0.112], ["N", 0.1667, 0.6667, 0.1257], ["N", 0.3333, 1.0, 0.1257], ["N", 0.1667, 0.1667, 0.1257], ["N", 0.3333, 0.5, 0.1257], ["N", 0.5, 0.8333, 0.1257], ["N", 0.5, 0.3333, 0.1257], ["N", 0.6667, 0.6667, 0.1257], ["N", 0.8333, 1.0, 0.1257], ["N", 0.6667, 0.1667, 0.1257], ["N", 0.8333, 0.5, 0.1257], ["N", 0.0, 0.8333, 0.1257], ["N", 1.0, 0.3333, 0.1257], ["Ga", 0.1667, 0.6667, 0.1679], ["Ga", 0.3333, 1.0, 0.1679], ["Ga", 0.1667, 0.1667, 0.1679], ["Ga", 0.3333, 0.5, 0.1679], ["Ga", 0.5, 0.8333, 0.1679], ["Ga", 0.5, 0.3333, 0.1679], ["Ga", 0.6667, 0.6667, 0.1679], ["Ga", 0.8333, 1.0, 0.1679], ["Ga", 0.6667, 0.1667, 0.1679], ["Ga", 0.8333, 0.5, 0.1679], ["Ga", 0.0, 0.8333, 0.1679], ["Ga", 1.0, 0.3333, 0.1679], ["N", 0.0, 0.5, 0.1817], ["N", 0.1667, 0.8333, 0.1817], ["N", 0.0, 0.0, 0.1817], ["N", 0.1667, 0.3333, 0.1817], ["N", 0.3333, 0.6667, 0.1817], ["N", 0.3333, 0.1667, 0.1817], ["N", 0.5, 0.5, 0.1817], ["N", 0.6667, 0.8333, 0.1817], ["N", 0.5, 0.0, 0.1817], ["N", 0.6667, 0.3333, 0.1817], ["N", 0.8333, 0.6667, 0.1817], ["N", 0.8333, 0.1667, 0.1817], ["Ga", 0.0, 0.5, 0.2239], ["Ga", 0.1667, 0.8333, 0.2239], ["Ga", 0.0, 0.0, 0.2239], ["Ga", 0.1667, 0.3333, 0.2239], ["Ga", 0.3333, 0.6667, 0.2239], ["Ga", 0.3333, 0.1667, 0.2239], ["Ga", 0.5, 0.5, 0.2239], ["Ga", 0.6667, 0.8333, 0.2239], ["Ga", 0.5, 0.0, 0.2239], ["Ga", 0.6667, 0.3333, 0.2239], ["Ga", 0.8333, 0.6667, 0.2239], ["Ga", 0.8333, 0.1667, 0.2239], ["N", 0.1667, 0.6667, 0.2377], ["N", 0.3333, 1.0, 0.2377], ["N", 0.1667, 0.1667, 0.2377], ["N", 0.3333, 0.5, 0.2377], ["N", 0.5, 0.8333, 0.2377], ["N", 0.5, 0.3333, 0.2377], ["N", 0.6667, 0.6667, 0.2377], ["N", 0.8333, 1.0, 0.2377], ["N", 0.6667, 0.1667, 0.2377], ["N", 0.8333, 0.5, 0.2377], ["N", 0.0, 0.8333, 0.2377], ["N", 1.0, 0.3333, 0.2377], ["H", 0.3333, 1.0, 0.2597], ["H", 0.1667, 0.1667, 0.2597], ["H", 0.3333, 0.5, 0.2597], ["H", 0.5, 0.8333, 0.2597], ["H", 0.6667, 0.6667, 0.2597], ["H", 0.6667, 0.1667, 0.2597], ["H", 0.8333, 0.5, 0.2597], ["H", 0.0, 0.8333, 0.2597], ["H", 1.0, 0.3333, 0.2597], ["Sc", 0.255, 0.5913, 0.7816], ["O", 0.1698, 0.0322, 0.9143], ["O", 0.4622, 0.9492, 0.6472], ["Sc", 0.6313, 0.6705, 0.9341], ["O", 0.3822, 0.073, 0.766], ["O", 0.5454, 0.9066, 0.8565], ["O", 0.6644, 0.0031, 0.9144], ["O", 0.5267, 0.4723, 0.6452], ["O", 0.3373, 0.8886, 0.8961], ["Sc", 0.4265, 0.9132, 0.7428], ["O", 0.4938, 0.0123, 0.9568], ["O", 0.5918, 0.1342, 0.8234], ["Sc", 0.9942, 0.6741, 0.8278], ["Sc", 0.8252, 0.3443, 0.6641], ["Sc", 0.6824, 0.8924, 0.7632], ["Sc", 0.0786, 0.0344, 0.8396], ["O", 0.6556, 0.3526, 0.9568], ["N", 0.0974, 0.8062, 0.6479], ["N", 0.2428, 0.0035, 0.8572], ["Sc", 0.6476, 0.5036, 0.8642], ["Sc", 0.1973, 0.0743, 0.7664], ["Si", 0.9731, 0.853, 0.6547], ["Sc", 0.3055, 0.8996, 0.6756], ["O", 0.8066, 0.8481, 0.9139], ["N", 0.1517, 0.7082, 0.8561], ["O", 0.4711, 0.1755, 0.9084], ["Si", 0.5121, 0.3206, 0.6578], ["O", 0.9129, 0.5959, 0.7432], ["O", 0.0006, 0.5084, 0.644], ["O", 0.5017, 0.5089, 0.9609], ["O", 0.1025, 0.377, 0.7662], ["O", 0.2994, 0.5014, 0.8572], ["N", 0.1517, 0.687, 0.6888], ["Sc", 0.4632, 0.3406, 0.9374], ["N", 0.832, 0.5101, 0.8503], ["O", 0.6465, 0.3139, 0.6429], ["N", 0.6544, 0.6814, 0.8476], ["Si", 0.1668, 0.6507, 0.9465], ["O", 0.8679, 0.2088, 0.8167], ["Sc", 0.5402, 0.8357, 0.669], ["O", 0.6132, 0.3247, 0.7498], ["N", 0.9834, 0.9978, 0.9589], ["O", 0.3803, 0.0206, 0.7095], ["N", 0.5098, 0.71, 0.9065], ["N", 0.4616, 0.7411, 0.7647], ["N", 0.6336, 0.0549, 0.7562], ["N", 0.4141, 0.7943, 0.7065], ["Sc", 0.3116, 0.1857, 0.8831], ["O", 0.3776, 0.6682, 0.6439], ["Sc", 0.1386, 0.3052, 0.7276], ["Sc", 0.1756, 0.1764, 0.6699], ["Sc", 0.4355, 0.2089, 0.7244], ["N", 0.8241, 0.6494, 0.9544], ["Si", 0.2473, 0.6549, 0.7112], ["N", 0.2699, 0.512, 0.712], ["O", 0.1362, 0.3242, 0.9662], ["O", 0.3671, 0.4875, 0.7969], ["Sc", 0.3516, 0.5111, 0.6673], ["N", 0.1494, 0.1544, 0.8032], ["O", 0.8382, 0.1876, 0.6439], ["N", 0.9044, 0.8555, 0.6867], ["Sc", 0.4804, 0.8344, 0.9328], ["Sc", 0.9948, 0.1947, 0.7868], ["O", 0.0013, 0.3956, 0.8691], ["O", 0.5548, 0.3564, 0.6922], ["Sc", 0.4953, 0.0614, 0.8642], ["O", 0.5511, 0.6553, 0.6856], ["Si", 0.788, 0.822, 0.8313], ["Sc", 0.6771, 0.1928, 0.9234], ["Sc", 0.7227, 0.6468, 0.6736], ["Sc", 0.336, 0.6996, 0.8618], ["Sc", 0.9086, 0.8775, 0.7306], ["N", 0.153, 0.7961, 0.9549], ["N", 0.8365, 0.2028, 0.9594], ["O", 0.7067, 0.7513, 0.738], ["O", 0.3175, 0.6807, 0.9608], ["O", 0.0389, 0.4919, 0.9612], ["N", 0.202, 0.3362, 0.6479], ["Si", 0.0179, 0.636, 0.6666], ["Sc", 0.321, 0.0111, 0.9369], ["O", 0.0721, 0.8596, 0.7544], ["O", 0.4568, 0.3381, 0.8525], ["N", 0.2476, 0.2005, 0.7291], ["N", 0.8489, 0.5543, 0.6801], ["O", 0.0039, 0.1805, 0.6949], ["Si", 0.7605, 0.4961, 0.9368], ["Sc", 0.9838, 0.8419, 0.932], ["O", 0.8453, 0.967, 0.8516], ["O", 0.6996, 0.8763, 0.6425], ["O", 0.936, 0.8248, 0.8244], ["O", 0.021, 0.0116, 0.6415], ["Sc", 0.58, 0.1774, 0.7799], ["N", 0.3249, 0.1727, 0.9607], ["Sc", 0.5104, 0.6771, 0.8106], ["O", 0.7049, 0.9897, 0.6948], ["Sc", 0.3044, 0.3521, 0.8293], ["O", 0.0239, 0.2677, 0.9194], ["O", 0.816, 0.3068, 0.7063], ["O", 0.8343, 0.7302, 0.6372], ["Sc", 0.8236, 0.318, 0.8478], ["O", 0.3048, 0.3242, 0.9121], ["O", 0.0742, 0.6576, 0.7901], ["Sc", 0.1549, 0.1719, 0.9409], ["Sc", 0.9953, 0.5596, 0.8867], ["Si", 0.0023, 0.3241, 0.9505], ["O", 0.8429, 0.4352, 0.9183], ["Si", 0.1901, 0.8528, 0.8767], ["Sc", 0.4884, 0.6558, 0.7269], ["O", 0.163, 0.5981, 0.9136], ["N", 0.3548, 0.1776, 0.6506], ["O", 0.688, 0.1987, 0.8783], ["O", 0.1608, 0.2171, 0.8622], ["Sc", 0.8553, 0.0366, 0.6668], ["Sc", 0.8127, 0.0025, 0.9422], ["Sc", 0.1592, 0.3719, 0.8859], ["Si", 0.0582, 0.7033, 0.7575], ["Sc", 0.7006, 0.0236, 0.8263], ["O", 0.6411, 0.8338, 0.961], ["Sc", 0.6702, 0.8531, 0.8835], ["Sc", 0.7656, 0.4458, 0.7207], ["N", 0.7108, 0.8648, 0.8042], ["Sc", 0.7991, 0.1317, 0.7245], ["O", 0.2, 0.6972, 0.7447], ["O", 0.6489, 0.502, 0.912], ["O", 0.0406, 0.7749, 0.8955], ["O", 0.3503, 0.7024, 0.8186], ["N", 0.909, 0.0538, 0.7514]]}, "structure_after_r2scan": {"lattice_angstrom": [[9.567, 5.524, 0.0], [-9.567, 5.524, 0.0], [0.0, 0.0, 46.398]], "sites_fractional": [["Ga", 0.0067, 0.5015, 0.6036], ["Ga", 0.1617, 0.8293, 0.6068], ["Ga", 0.0078, 0.0061, 0.5997], ["Ga", 0.1749, 0.3355, 0.6077], ["Ga", 0.3437, 0.6684, 0.605], ["Ga", 0.3365, 0.1657, 0.6086], ["Ga", 0.5033, 0.4959, 0.6043], ["Ga", 0.6739, 0.8381, 0.604], ["Ga", 0.4967, 0.993, 0.608], ["Ga", 0.6663, 0.3292, 0.6024], ["Ga", 0.834, 0.6696, 0.6005], ["Ga", 0.8372, 0.1693, 0.6046], ["N", 0.1737, 0.6696, 0.5921], ["N", 0.3313, 0.9965, 0.5933], ["N", 0.1765, 0.1714, 0.5907], ["N", 0.3389, 0.5003, 0.591], ["N", 0.5057, 0.8363, 0.5907], ["N", 0.5004, 0.3295, 0.5904], ["N", 0.6644, 0.666, 0.5902], ["N", 0.8398, 0.0053, 0.5897], ["N", 0.6647, 0.1607, 0.5916], ["N", 0.8358, 0.5, 0.591], ["N", 0.0039, 0.8352, 0.5889], ["N", 0.0066, 0.3354, 0.5913], ["Ga", 0.1685, 0.6681, 0.5493], ["Ga", 0.3332, 0.0001, 0.5504], ["Ga", 0.1701, 0.1694, 0.5489], ["Ga", 0.3336, 0.4997, 0.5492], ["Ga", 0.5004, 0.8342, 0.5491], ["Ga", 0.4987, 0.3322, 0.5487], ["Ga", 0.6647, 0.6664, 0.5483], ["Ga", 0.8335, 0.0008, 0.5481], ["Ga", 0.6655, 0.1642, 0.5492], ["Ga", 0.8336, 0.4994, 0.5484], ["Ga", 0.0018, 0.834, 0.5475], ["Ga", 0.0017, 0.3332, 0.5492], ["N", 0.0, 0.5, 0.5349], ["N", 0.1667, 0.8333, 0.5349], ["N", 0.0, 0.0, 0.5349], ["N", 0.1667, 0.3333, 0.5349], ["N", 0.3333, 0.6667, 0.5349], ["N", 0.3333, 0.1667, 0.5349], ["N", 0.5, 0.5, 0.5349], ["N", 0.6667, 0.8333, 0.5349], ["N", 0.5, 0.0, 0.5349], ["N", 0.6667, 0.3333, 0.5349], ["N", 0.8333, 0.6667, 0.5349], ["N", 0.8333, 0.1667, 0.5349], ["Ga", 0.0, 0.5, 0.4928], ["Ga", 0.1667, 0.8333, 0.4928], ["Ga", 0.0, 0.0, 0.4928], ["Ga", 0.1667, 0.3333, 0.4928], ["Ga", 0.3333, 0.6667, 0.4928], ["Ga", 0.3333, 0.1667, 0.4928], ["Ga", 0.5, 0.5, 0.4928], ["Ga", 0.6667, 0.8333, 0.4928], ["Ga", 0.5, 0.0, 0.4928], ["Ga", 0.6667, 0.3333, 0.4928], ["Ga", 0.8333, 0.6667, 0.4928], ["Ga", 0.8333, 0.1667, 0.4928], ["N", 0.1667, 0.6667, 0.479], ["N", 0.3333, 1.0, 0.479], ["N", 0.1667, 0.1667, 0.479], ["N", 0.3333, 0.5, 0.479], ["N", 0.5, 0.8333, 0.479], ["N", 0.5, 0.3333, 0.479], ["N", 0.6667, 0.6667, 0.479], ["N", 0.8333, 1.0, 0.479], ["N", 0.6667, 0.1667, 0.479], ["N", 0.8333, 0.5, 0.479], ["N", 0.0, 0.8333, 0.479], ["N", 1.0, 0.3333, 0.479], ["Ga", 0.1667, 0.6667, 0.4368], ["Ga", 0.3333, 1.0, 0.4368], ["Ga", 0.1667, 0.1667, 0.4368], ["Ga", 0.3333, 0.5, 0.4368], ["Ga", 0.5, 0.8333, 0.4368], ["Ga", 0.5, 0.3333, 0.4368], ["Ga", 0.6667, 0.6667, 0.4368], ["Ga", 0.8333, 1.0, 0.4368], ["Ga", 0.6667, 0.1667, 0.4368], ["Ga", 0.8333, 0.5, 0.4368], ["Ga", 0.0, 0.8333, 0.4368], ["Ga", 1.0, 0.3333, 0.4368], ["N", 0.0, 0.5, 0.423], ["N", 0.1667, 0.8333, 0.423], ["N", 0.0, 0.0, 0.423], ["N", 0.1667, 0.3333, 0.423], ["N", 0.3333, 0.6667, 0.423], ["N", 0.3333, 0.1667, 0.423], ["N", 0.5, 0.5, 0.423], ["N", 0.6667, 0.8333, 0.423], ["N", 0.5, 0.0, 0.423], ["N", 0.6667, 0.3333, 0.423], ["N", 0.8333, 0.6667, 0.423], ["N", 0.8333, 0.1667, 0.423], ["Ga", 0.0, 0.5, 0.3808], ["Ga", 0.1667, 0.8333, 0.3808], ["Ga", 0.0, 0.0, 0.3808], ["Ga", 0.1667, 0.3333, 0.3808], ["Ga", 0.3333, 0.6667, 0.3808], ["Ga", 0.3333, 0.1667, 0.3808], ["Ga", 0.5, 0.5, 0.3808], ["Ga", 0.6667, 0.8333, 0.3808], ["Ga", 0.5, 0.0, 0.3808], ["Ga", 0.6667, 0.3333, 0.3808], ["Ga", 0.8333, 0.6667, 0.3808], ["Ga", 0.8333, 0.1667, 0.3808], ["N", 0.1667, 0.6667, 0.367], ["N", 0.3333, 1.0, 0.367], ["N", 0.1667, 0.1667, 0.367], ["N", 0.3333, 0.5, 0.367], ["N", 0.5, 0.8333, 0.367], ["N", 0.5, 0.3333, 0.367], ["N", 0.6667, 0.6667, 0.367], ["N", 0.8333, 1.0, 0.367], ["N", 0.6667, 0.1667, 0.367], ["N", 0.8333, 0.5, 0.367], ["N", 0.0, 0.8333, 0.367], ["N", 1.0, 0.3333, 0.367], ["H", 0.3333, 1.0, 0.345], ["H", 0.1667, 0.1667, 0.345], ["H", 0.3333, 0.5, 0.345], ["H", 0.5, 0.8333, 0.345], ["H", 0.6667, 0.6667, 0.345], ["H", 0.6667, 0.1667, 0.345], ["H", 0.8333, 0.5, 0.345], ["H", 0.0, 0.8333, 0.345], ["H", 1.0, 0.3333, 0.345], ["Ga", 0.9996, 0.4973, 0.0032], ["Ga", 0.161, 0.8272, 0.997], ["Ga", 0.9963, 0.9987, 0.999], ["Ga", 0.1641, 0.3318, 0.0053], ["Ga", 0.3318, 0.6674, 0.0012], ["Ga", 0.3292, 0.1659, 0.0008], ["Ga", 0.4988, 0.5015, 0.0004], ["Ga", 0.6617, 0.8322, 0.001], ["Ga", 0.4958, 0.0011, 0.9979], ["Ga", 0.6624, 0.3344, 0.9992], ["Ga", 0.8328, 0.6658, 0.9959], ["Ga", 0.8273, 0.1701, 0.0], ["N", 0.1644, 0.6655, 0.0144], ["N", 0.3278, 0.9948, 0.0128], ["N", 0.1623, 0.1633, 0.0155], ["N", 0.3334, 0.5024, 0.0145], ["N", 0.4967, 0.8356, 0.0136], ["N", 0.4993, 0.3351, 0.0141], ["N", 0.6685, 0.6681, 0.0131], ["N", 0.8282, 0.0015, 0.0134], ["N", 0.6591, 0.1673, 0.0131], ["N", 0.8315, 0.499, 0.0125], ["N", 0.9969, 0.8298, 0.0125], ["N", 0.9946, 0.3313, 0.0162], ["Ga", 0.1668, 0.6678, 0.0562], ["Ga", 0.3323, 0.9984, 0.055], ["Ga", 0.1659, 0.1648, 0.0567], ["Ga", 0.3344, 0.5012, 0.0565], ["Ga", 0.4999, 0.8346, 0.0558], ["Ga", 0.5, 0.3334, 0.0559], ["Ga", 0.6681, 0.6672, 0.0553], ["Ga", 0.8333, 0.0005, 0.0555], ["Ga", 0.6651, 0.1665, 0.0555], ["Ga", 0.8323, 0.5004, 0.0554], ["Ga", 0.9997, 0.8325, 0.0547], ["Ga", 0.9985, 0.3327, 0.0573], ["N", 0.0, 0.5, 0.0698], ["N", 0.1667, 0.8333, 0.0698], ["N", 0.0, 0.0, 0.0698], ["N", 0.1667, 0.3333, 0.0698], ["N", 0.3333, 0.6667, 0.0698], ["N", 0.3333, 0.1667, 0.0698], ["N", 0.5, 0.5, 0.0698], ["N", 0.6667, 0.8333, 0.0698], ["N", 0.5, 0.0, 0.0698], ["N", 0.6667, 0.3333, 0.0698], ["N", 0.8333, 0.6667, 0.0698], ["N", 0.8333, 0.1667, 0.0698], ["Ga", 0.0, 0.5, 0.112], ["Ga", 0.1667, 0.8333, 0.112], ["Ga", 0.0, 0.0, 0.112], ["Ga", 0.1667, 0.3333, 0.112], ["Ga", 0.3333, 0.6667, 0.112], ["Ga", 0.3333, 0.1667, 0.112], ["Ga", 0.5, 0.5, 0.112], ["Ga", 0.6667, 0.8333, 0.112], ["Ga", 0.5, 0.0, 0.112], ["Ga", 0.6667, 0.3333, 0.112], ["Ga", 0.8333, 0.6667, 0.112], ["Ga", 0.8333, 0.1667, 0.112], ["N", 0.1667, 0.6667, 0.1257], ["N", 0.3333, 1.0, 0.1257], ["N", 0.1667, 0.1667, 0.1257], ["N", 0.3333, 0.5, 0.1257], ["N", 0.5, 0.8333, 0.1257], ["N", 0.5, 0.3333, 0.1257], ["N", 0.6667, 0.6667, 0.1257], ["N", 0.8333, 1.0, 0.1257], ["N", 0.6667, 0.1667, 0.1257], ["N", 0.8333, 0.5, 0.1257], ["N", 0.0, 0.8333, 0.1257], ["N", 1.0, 0.3333, 0.1257], ["Ga", 0.1667, 0.6667, 0.1679], ["Ga", 0.3333, 1.0, 0.1679], ["Ga", 0.1667, 0.1667, 0.1679], ["Ga", 0.3333, 0.5, 0.1679], ["Ga", 0.5, 0.8333, 0.1679], ["Ga", 0.5, 0.3333, 0.1679], ["Ga", 0.6667, 0.6667, 0.1679], ["Ga", 0.8333, 1.0, 0.1679], ["Ga", 0.6667, 0.1667, 0.1679], ["Ga", 0.8333, 0.5, 0.1679], ["Ga", 0.0, 0.8333, 0.1679], ["Ga", 1.0, 0.3333, 0.1679], ["N", 0.0, 0.5, 0.1817], ["N", 0.1667, 0.8333, 0.1817], ["N", 0.0, 0.0, 0.1817], ["N", 0.1667, 0.3333, 0.1817], ["N", 0.3333, 0.6667, 0.1817], ["N", 0.3333, 0.1667, 0.1817], ["N", 0.5, 0.5, 0.1817], ["N", 0.6667, 0.8333, 0.1817], ["N", 0.5, 0.0, 0.1817], ["N", 0.6667, 0.3333, 0.1817], ["N", 0.8333, 0.6667, 0.1817], ["N", 0.8333, 0.1667, 0.1817], ["Ga", 0.0, 0.5, 0.2239], ["Ga", 0.1667, 0.8333, 0.2239], ["Ga", 0.0, 0.0, 0.2239], ["Ga", 0.1667, 0.3333, 0.2239], ["Ga", 0.3333, 0.6667, 0.2239], ["Ga", 0.3333, 0.1667, 0.2239], ["Ga", 0.5, 0.5, 0.2239], ["Ga", 0.6667, 0.8333, 0.2239], ["Ga", 0.5, 0.0, 0.2239], ["Ga", 0.6667, 0.3333, 0.2239], ["Ga", 0.8333, 0.6667, 0.2239], ["Ga", 0.8333, 0.1667, 0.2239], ["N", 0.1667, 0.6667, 0.2377], ["N", 0.3333, 1.0, 0.2377], ["N", 0.1667, 0.1667, 0.2377], ["N", 0.3333, 0.5, 0.2377], ["N", 0.5, 0.8333, 0.2377], ["N", 0.5, 0.3333, 0.2377], ["N", 0.6667, 0.6667, 0.2377], ["N", 0.8333, 1.0, 0.2377], ["N", 0.6667, 0.1667, 0.2377], ["N", 0.8333, 0.5, 0.2377], ["N", 0.0, 0.8333, 0.2377], ["N", 1.0, 0.3333, 0.2377], ["H", 0.3333, 1.0, 0.2597], ["H", 0.1667, 0.1667, 0.2597], ["H", 0.3333, 0.5, 0.2597], ["H", 0.5, 0.8333, 0.2597], ["H", 0.6667, 0.6667, 0.2597], ["H", 0.6667, 0.1667, 0.2597], ["H", 0.8333, 0.5, 0.2597], ["H", 0.0, 0.8333, 0.2597], ["H", 1.0, 0.3333, 0.2597], ["Sc", 0.2669, 0.5852, 0.7824], ["O", 0.1728, 0.0291, 0.9148], ["O", 0.4657, 0.9474, 0.6472], ["Sc", 0.6328, 0.6695, 0.9338], ["O", 0.3913, 0.0641, 0.7664], ["O", 0.5553, 0.9073, 0.856], ["O", 0.6665, 0.0013, 0.9139], ["O", 0.5301, 0.4715, 0.6451], ["O", 0.3447, 0.8849, 0.8986], ["Sc", 0.4334, 0.9078, 0.7433], ["O", 0.4966, 0.0108, 0.9571], ["O", 0.6061, 0.1356, 0.8235], ["Sc", 0.0086, 0.6708, 0.8288], ["Sc", 0.8277, 0.3421, 0.6649], ["Sc", 0.6927, 0.886, 0.7633], ["Sc", 0.089, 0.0258, 0.8405], ["O", 0.6577, 0.3526, 0.9572], ["N", 0.1023, 0.8043, 0.6483], ["N", 0.2563, 0.9982, 0.8584], ["Sc", 0.6552, 0.4984, 0.8647], ["Sc", 0.208, 0.066, 0.7677], ["Si", 0.9795, 0.853, 0.6548], ["Sc", 0.3107, 0.8941, 0.6765], ["O", 0.8095, 0.846, 0.9139], ["N", 0.1653, 0.7028, 0.8573], ["O", 0.474, 0.1757, 0.9105], ["Si", 0.5158, 0.3207, 0.6581], ["O", 0.9236, 0.5827, 0.7457], ["O", 0.9986, 0.5071, 0.6438], ["O", 0.5037, 0.5095, 0.9609], ["O", 0.1133, 0.3714, 0.7671], ["O", 0.3025, 0.49, 0.8574], ["N", 0.1571, 0.6794, 0.6886], ["Sc", 0.4649, 0.3401, 0.9377], ["N", 0.8419, 0.5073, 0.8504], ["O", 0.6507, 0.3147, 0.6431], ["N", 0.6622, 0.6754, 0.8474], ["Si", 0.1686, 0.6492, 0.947], ["O", 0.8776, 0.2035, 0.8168], ["Sc", 0.5469, 0.8355, 0.6693], ["O", 0.6202, 0.3189, 0.7501], ["N", 0.9842, 0.9945, 0.9589], ["O", 0.3878, 0.0164, 0.7098], ["N", 0.5114, 0.7092, 0.905], ["N", 0.4717, 0.7342, 0.7645], ["N", 0.6411, 0.0482, 0.7571], ["N", 0.4185, 0.7892, 0.7064], ["Sc", 0.3189, 0.1812, 0.884], ["O", 0.385, 0.6688, 0.6435], ["Sc", 0.1462, 0.2972, 0.7288], ["Sc", 0.1785, 0.1767, 0.6688], ["Sc", 0.4424, 0.2044, 0.7248], ["N", 0.8255, 0.6487, 0.9546], ["Si", 0.2523, 0.6483, 0.7114], ["N", 0.2767, 0.5062, 0.7118], ["O", 0.1366, 0.3213, 0.9663], ["O", 0.3769, 0.4796, 0.7972], ["Sc", 0.3576, 0.512, 0.667], ["N", 0.1598, 0.1464, 0.804], ["O", 0.8444, 0.1885, 0.6442], ["N", 0.9121, 0.8576, 0.6866], ["Sc", 0.4783, 0.834, 0.9312], ["Sc", 0.0056, 0.1891, 0.7876], ["O", 0.0035, 0.3874, 0.8697], ["O", 0.5564, 0.3547, 0.6924], ["Sc", 0.502, 0.0584, 0.8627], ["O", 0.5575, 0.6554, 0.6849], ["Si", 0.7983, 0.8157, 0.8317], ["Sc", 0.6759, 0.1904, 0.9236], ["Sc", 0.732, 0.6505, 0.6755], ["Sc", 0.3482, 0.6902, 0.8621], ["Sc", 0.9222, 0.8817, 0.7307], ["N", 0.1542, 0.7945, 0.9554], ["N", 0.8373, 0.2005, 0.9594], ["O", 0.719, 0.7508, 0.7363], ["O", 0.3205, 0.6809, 0.9609], ["O", 0.0409, 0.49, 0.9617], ["N", 0.2076, 0.3386, 0.6471], ["Si", 0.0219, 0.6339, 0.6673], ["Sc", 0.3235, 0.0097, 0.9377], ["O", 0.0788, 0.8515, 0.7545], ["O", 0.4651, 0.3314, 0.8533], ["N", 0.2552, 0.1938, 0.7313], ["N", 0.8547, 0.5533, 0.6815], ["O", 0.0167, 0.1752, 0.6944], ["Si", 0.7626, 0.4953, 0.9371], ["Sc", 0.9867, 0.8393, 0.9316], ["O", 0.853, 0.9608, 0.8516], ["O", 0.7064, 0.8788, 0.6424], ["O", 0.9469, 0.8184, 0.8253], ["O", 0.0269, 0.0113, 0.6411], ["Sc", 0.5886, 0.1727, 0.7802], ["N", 0.3252, 0.1721, 0.9611], ["Sc", 0.5235, 0.6686, 0.8101], ["O", 0.7113, 0.9887, 0.6953], ["Sc", 0.3131, 0.3441, 0.8299], ["O", 0.0247, 0.2639, 0.9196], ["O", 0.821, 0.3025, 0.7067], ["O", 0.8392, 0.7281, 0.638], ["Sc", 0.8262, 0.3115, 0.848], ["O", 0.306, 0.32, 0.9121], ["O", 0.093, 0.6582, 0.7911], ["Sc", 0.1555, 0.1691, 0.9408], ["Sc", 0.0009, 0.5529, 0.8872], ["Si", 0.0033, 0.3215, 0.9505], ["O", 0.8459, 0.4359, 0.9186], ["Si", 0.2008, 0.8462, 0.8779], ["Sc", 0.4954, 0.6539, 0.7265], ["O", 0.1658, 0.5957, 0.9145], ["N", 0.3596, 0.1776, 0.6503], ["O", 0.6876, 0.2012, 0.879], ["O", 0.1667, 0.2077, 0.8624], ["Sc", 0.861, 0.0359, 0.6675], ["Sc", 0.8138, 0.0001, 0.942], ["Sc", 0.1608, 0.3608, 0.8856], ["Si", 0.0694, 0.6976, 0.7586], ["Sc", 0.7111, 0.0176, 0.8256], ["O", 0.6426, 0.832, 0.9605], ["Sc", 0.6774, 0.8539, 0.8832], ["Sc", 0.775, 0.443, 0.7222], ["N", 0.7245, 0.8592, 0.804], ["Sc", 0.803, 0.1282, 0.7257], ["O", 0.2093, 0.6929, 0.7446], ["O", 0.6509, 0.5005, 0.9123], ["O", 0.0476, 0.7708, 0.8955], ["O", 0.3649, 0.6949, 0.819], ["N", 0.9188, 0.0537, 0.7511]]}, "definitions": "The barrier for holes is the channel's valence edge less the insulator's, and that for electrons is the insulator's conduction edge less the channel's. By our own rule, the glass's valence edge passes over one filled level for every 20 anions, which in oxides usually puts it 0.2 to 0.7 eV under the highest, and with nitrogen can put it further. Its conduction edge passes over up to as many empty levels that are spread over fewer than ten atoms.", "run_times": ["r²SCAN and HSE06 on the channel's crystal (4 atoms): 11 s on 16 vCPUs (Intel Xeon).", "melt, quench and vibrations of the glass with PET-MAD, 6 runs (110 atoms): 1,286 to 1,954 s each on 4 vCPUs (AMD EPYC, Intel Xeon).", "r²SCAN relaxation of the glass in the DFT code, 6 runs (110 atoms): 197 to 553 s each on 16 vCPUs (Intel Xeon).", "levels of the glass in the DFT code, once with HSE06 and twice with dielectric-dependent PBE0, 6 runs (110 atoms): 325 to 717 s each on 16 vCPUs (Intel Xeon).", "melt and quench of the insulator on the channel with PET-MAD, 10 runs (295 atoms): 1,172 to 1,788 s each on 16 vCPUs (AMD EPYC).", "r²SCAN relaxation of the stack in the DFT code, 10 runs (385 atoms): 402 to 968 s each on 16 vCPUs (Intel Xeon)."]}